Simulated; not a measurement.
{"material": "amorphous SiO₂/largely crystalline HfO₂ with an oxide layer of 50% B and 50% Ca, at 10.9×10¹⁴ cations/cm²", "family": "thinner and thicker dipole layers between amorphous silica and largely crystalline hafnia", "design": {"dopant": "B", "codopant": "Ca", "share": 50, "cations": 12}, "added_cations_1e14_per_cm2": {"B": 5.44, "Ca": 5.44}, "method": "Learned potentials made this structure. NEP89 quenched the two films, and PET-MAD relaxed them, and then, with every mass set to 25 u, melted the middle of the stack at 5000 K, held it at 3200 K for 4.5 ps, cooled it to 1400 K in 9 ps and then to 100 K, and relaxed it. r²SCAN at 500 eV (PAW, Γ point, dipole correction) then relaxed it for up to 12 steps, towards 0.12 eV/Å. Atoms tagged 0 stayed where the potentials put them, and those tagged 2 moved as one body. The undoped stacks' and crystalline oxides' values were calculated beforehand in the DFT code, with the same PAW files. A threshold shift is the vacuum step of a blank, which is the same stack with a layer of HfO₂, less this stack's. The blank's layer has as many cations as this one. What HSE06 adds to the blank is taken from a blank with eight. No cell was tested for whether bonds still join the silica to the hafnia.", "check_against_measurements": "At this dose the method failed its check. With La, Al and Y, mean shifts from the blank were 0.37 V off, where predicting no shift gives 0.29, though the three came out in the measured order. From the stack with no layer, which wasn't the check's zero, they were 0.20 V off. The measured values were interpolated or scaled from other doses, and the other elements and quantities are unchecked at this one. No measured shift was compared for B. No measured shift was compared for Ca.", "limits": "There is no silicon channel, gate metal or fixed charge, and the layer was put at the interface by hand. The potentials have no explicit long-range electrostatics. PET-MAD's energies favour large dipoles more than r²SCAN's do, so it probably exaggerates differences between layers. The slab's free faces can set its gap. The melt's height is fixed by an assumed volume for each oxide, which the added thickness mostly repeats.", "note": "This is one small glass. Its step scatters from glass to glass by 0.6 to 1.2 V, depending on the layer, so only the mean of many is a prediction. A state's shares are as the DFT code divides it among the atoms, and another division would give other shares.", "zero_of_the_shifts": "The blank only adds HfO₂ to HfO₂, which should shift nothing, yet its vacuum step lies 0.41 ± 0.05 V from that of the stack with no layer, for an unknown cause. So the zero of these shifts is unsure by about that much, and those from the blank were mostly more negative than the measured ones.", "threshold_shift_of_all_cells_V": {"mean": -0.853, "standard_error": 0.074, "cells": 128, "mean_from_the_stack_with_no_layer": -0.443}, "r2SCAN": {"vacuum_step_hafnia_less_silica_eV": -0.036, "slab_gap_eV": 4.033, "highest_filled_state_shares": {"Si": 0.0, "O": 0.96, "Hf": 0.04, "B": 0.0, "Ca": 0.0}, "lowest_empty_state_shares": {"Si": 0.18, "O": 0.66, "Hf": 0.09, "B": 0.01, "Ca": 0.05}, "threshold_shift_V": -1.488, "largest_force_left_eV_per_angstrom": 0.075, "dopants": {"B": {"effective_coordination_number": 2.96, "oxygen_bond_angstrom": 1.377, "share_of_its_oxygens_on_Si": 0.0, "share_of_its_oxygens_on_Hf": 0.76}, "Ca": {"effective_coordination_number": 5.09, "oxygen_bond_angstrom": 2.361, "share_of_its_oxygens_on_Si": 0.15, "share_of_its_oxygens_on_Hf": 0.73}}, "Si_O_Si_bridges": 47, "oxygens_on_one_Si": 2, "O_O_bonds": 0}, "structure_from_the_learned_potentials": {"cell_angstrom": [10.5, 10.5, 30.0], "elements": "Si O O O O O O O O O Si Si O Si O O O O O Si O O Si Si Si O O Si O O O O O Si Si Si Si O O O Si O Si O O Si O Si O O O O O O O Si Si O O Si O Si Si O O Si O O O O O Si Hf Hf O Hf Hf O O O Hf O Hf O O O O O O O O O O O Hf Hf O O O O O O O O O O O Hf O O O Hf O Hf Hf O Hf O O Hf O Hf Hf O O Hf O O Hf O O Hf Hf O Hf O O O Hf O Hf O O Hf O B B Ca O B O Ca Ca O O O O B O O O O O Ca O O Ca B Ca B O", "tags": "010010000000111110100001100110100011110101010110101010110010011000011110111212122212222222211122112221121221121212111212122211122111212111121221111111111111111111111111111", "positions_angstrom": [[1.001, 0.464, 6.441], [0.694, 9.086, 10.133], [0.733, 9.462, 5.815], [10.414, 1.648, 6.1], [4.096, 5.512, 12.107], [9.079, 9.995, 8.778], [3.467, 5.588, 7.654], [7.79, 6.24, 5.453], [2.524, 7.428, 5.828], [0.857, 7.606, 7.766], [3.625, 1.691, 6.905], [9.263, 5.832, 6.036], [0.733, 6.752, 16.178], [4.148, 9.423, 11.714], [6.132, 1.79, 12.468], [9.572, 5.355, 12.141], [7.58, 3.846, 12.388], [1.061, 4.887, 8.003], [0.324, 9.966, 12.584], [0.24, 6.236, 8.396], [2.949, 3.075, 7.392], [9.174, 3.035, 8.133], [0.988, 7.881, 6.164], [8.057, 5.153, 11.561], [3.132, 4.456, 11.462], [4.939, 6.402, 5.505], [7.831, 2.153, 6.075], [10.331, 1.021, 12.127], [0.263, 6.32, 10.009], [4.55, 7.909, 7.585], [4.778, 1.773, 10.308], [6.599, 3.22, 8.133], [0.977, 0.293, 8.047], [2.572, 4.368, 8.266], [7.568, 2.271, 11.915], [0.068, 10.374, 9.331], [0.444, 5.974, 11.568], [7.43, 8.934, 10.625], [10.41, 6.859, 5.443], [5.391, 8.455, 12.262], [3.802, 6.824, 6.62], [7.762, 2.289, 10.302], [9.294, 2.764, 6.509], [8.041, 4.792, 9.959], [5.089, 1.95, 6.237], [6.431, 7.744, 11.172], [2.923, 4.219, 9.847], [7.906, 3.385, 9.11], [3.577, 3.016, 12.205], [3.947, 0.714, 8.138], [4.045, 0.354, 12.462], [9.305, 6.053, 7.66], [10.488, 1.017, 10.478], [6.349, 5.993, 7.615], [1.569, 4.888, 11.968], [4.599, 1.792, 11.923], [7.565, 9.588, 9.109], [6.233, 4.165, 5.678], [0.624, 7.423, 12.371], [6.339, 5.727, 6.008], [6.504, 0.295, 8.883], [4.962, 0.503, 9.339], [1.108, 8.864, 11.678], [2.498, 0.951, 5.993], [7.126, 8.416, 8.09], [6.422, 2.822, 6.546], [9.533, 4.225, 5.784], [7.255, 6.534, 11.885], [5.661, 7.126, 9.898], [5.308, 2.954, 15.018], [4.514, 9.675, 10.154], [5.906, 7.376, 8.32], [1.897, 0.928, 20.42], [8.804, 0.496, 20.428], [0.449, 3.131, 16.519], [8.872, 7.026, 24.128], [5.322, 5.501, 20.122], [1.868, 8.281, 22.544], [0.206, 10.29, 20.817], [1.872, 0.306, 22.738], [3.621, 9.693, 23.027], [5.371, 8.281, 22.546], [8.818, 6.011, 20.504], [0.124, 5.877, 24.551], [3.621, 3.07, 24.498], [8.871, 5.554, 22.742], [0.121, 8.316, 24.5], [5.369, 3.03, 22.542], [7.117, 3.069, 24.498], [7.12, 8.319, 24.503], [3.622, 0.63, 24.552], [9.374, 2.033, 19.371], [4.556, 1.541, 18.885], [3.616, 10.456, 20.951], [3.621, 4.442, 23.027], [0.121, 9.691, 23.03], [4.698, 3.256, 17.191], [5.452, 9.636, 18.728], [0.122, 3.068, 24.496], [7.12, 0.629, 24.557], [1.872, 3.031, 22.542], [4.424, 6.172, 18.516], [7.537, 2.62, 17.387], [3.622, 5.879, 24.554], [7.229, 4.639, 20.87], [8.87, 8.281, 22.546], [5.373, 0.305, 22.738], [7.748, 3.251, 19.285], [7.044, 1.681, 20.448], [5.37, 5.556, 22.739], [3.549, 4.883, 20.871], [7.121, 9.692, 23.032], [2.424, 8.758, 14.632], [1.873, 7.026, 24.126], [5.485, 0.381, 20.373], [0.096, 5.067, 21.009], [0.567, 8.163, 14.916], [8.87, 0.305, 22.743], [3.589, 6.894, 15.535], [5.372, 1.776, 24.126], [5.572, 3.645, 19.29], [8.871, 1.777, 24.127], [5.37, 7.026, 24.128], [7.119, 5.88, 24.552], [1.762, 2.748, 19.844], [2.773, 6.502, 17.442], [1.568, 6.598, 19.1], [0.122, 0.629, 24.552], [1.872, 1.778, 24.125], [4.011, 1.197, 16.195], [8.69, 10.016, 18.713], [1.745, 4.733, 19.944], [7.12, 4.442, 23.027], [9.099, 4.715, 19.062], [0.122, 4.442, 23.026], [9.152, 7.519, 19.249], [6.916, 7.627, 17.054], [6.776, 6.975, 20.115], [7.334, 8.47, 18.903], [1.874, 5.556, 22.735], [6.971, 3.883, 15.926], [3.617, 8.32, 24.497], [8.87, 3.031, 22.543], [3.797, 10.177, 17.534], [4.497, 9.107, 15.796], [9.067, 9.481, 15.572], [4.88, 2.796, 18.465], [6.574, 8.694, 14.998], [2.33, 4.148, 15.448], [4.594, 2.391, 16.065], [8.714, 4.138, 15.204], [0.321, 3.687, 14.197], [0.641, 8.694, 18.734], [2.076, 0.164, 18.628], [2.707, 8.735, 11.79], [1.938, 4.526, 17.771], [8.721, 1.276, 12.47], [6.7, 6.313, 16.685], [0.678, 2.081, 12.883], [7.186, 5.279, 17.448], [7.128, 9.678, 20.829], [10.37, 9.63, 16.142], [6.217, 5.908, 15.455], [4.173, 5.034, 14.332], [8.052, 10.286, 15.849], [8.988, 8.396, 14.687], [9.755, 5.2, 17.025], [3.505, 8.262, 15.333], [9.456, 1.288, 17.147], [1.633, 3.825, 16.577], [2.65, 8.499, 17.518]]}, "structure_after_r2SCAN": {"cell_angstrom": [10.5, 10.5, 30.0], "elements": "Si O O O O O O O O O Si Si O Si O O O O O Si O O Si Si Si O O Si O O O O O Si Si Si Si O O O Si O Si O O Si O Si O O O O O O O Si Si O O Si O Si Si O O Si O O O O O Si Hf Hf O Hf Hf O O O Hf O Hf O O O O O O O O O O O Hf Hf O O O O O O O O O O O Hf O O O Hf O Hf Hf O Hf O O Hf O Hf Hf O O Hf O O Hf O O Hf Hf O Hf O O O Hf O Hf O O Hf O B B Ca O B O Ca Ca O O O O B O O O O O Ca O O Ca B Ca B O", "tags": "010010000000111110100001100110100011110101010110101010110010011000011110111212122212222222211122112221121221121212111212122211122111212111121221111111111111111111111111111", "positions_angstrom": [[1.001, 0.464, 6.441], [0.713, 9.127, 10.096], [0.733, 9.462, 5.815], [10.414, 1.648, 6.1], [4.144, 5.567, 11.938], [9.079, 9.995, 8.778], [3.467, 5.588, 7.654], [7.79, 6.24, 5.453], [2.524, 7.428, 5.828], [0.857, 7.606, 7.766], [3.625, 1.691, 6.905], [9.263, 5.832, 6.036], [0.663, 7.413, 15.996], [4.15, 9.439, 11.672], [6.118, 1.793, 12.462], [9.602, 5.357, 12.095], [7.594, 3.848, 12.366], [1.061, 4.887, 8.003], [0.366, 10.029, 12.533], [0.24, 6.236, 8.396], [2.949, 3.075, 7.392], [9.174, 3.035, 8.133], [0.988, 7.881, 6.164], [8.077, 5.156, 11.545], [3.146, 4.478, 11.425], [4.939, 6.402, 5.505], [7.831, 2.153, 6.075], [10.314, 1.084, 12.093], [0.247, 6.365, 9.989], [4.55, 7.909, 7.585], [4.791, 1.791, 10.293], [6.599, 3.22, 8.133], [0.977, 0.293, 8.047], [2.572, 4.368, 8.266], [7.553, 2.272, 11.903], [0.058, 10.402, 9.321], [0.451, 6.038, 11.541], [7.44, 8.938, 10.624], [10.41, 6.859, 5.443], [5.397, 8.486, 12.239], [3.802, 6.824, 6.62], [7.745, 2.287, 10.291], [9.294, 2.764, 6.509], [8.053, 4.794, 9.944], [5.089, 1.95, 6.237], [6.442, 7.746, 11.17], [2.903, 4.193, 9.83], [7.906, 3.385, 9.11], [3.548, 3.035, 12.147], [3.947, 0.714, 8.138], [4.032, 0.371, 12.409], [9.305, 6.053, 7.66], [10.483, 1.061, 10.449], [6.349, 5.993, 7.615], [1.603, 4.982, 11.937], [4.583, 1.825, 11.906], [7.565, 9.588, 9.109], [6.233, 4.165, 5.678], [0.593, 7.494, 12.303], [6.339, 5.727, 6.008], [6.504, 0.295, 8.883], [4.968, 0.518, 9.333], [1.135, 8.898, 11.626], [2.498, 0.951, 5.993], [7.126, 8.416, 8.09], [6.422, 2.822, 6.546], [9.533, 4.225, 5.784], [7.276, 6.536, 11.862], [5.672, 7.134, 9.895], [5.306, 3.553, 14.68], [4.525, 9.68, 10.122], [5.906, 7.376, 8.32], [1.826, 1.566, 20.091], [8.738, 1.102, 20.101], [0.436, 3.683, 16.304], [8.81, 7.608, 23.772], [5.279, 6.104, 19.822], [1.807, 8.862, 22.188], [0.144, 10.888, 20.463], [1.81, 0.887, 22.382], [3.559, 10.274, 22.671], [5.309, 8.862, 22.19], [8.762, 6.623, 20.17], [0.063, 6.458, 24.195], [3.559, 3.651, 24.143], [8.81, 6.135, 22.386], [0.06, 8.898, 24.144], [5.308, 3.611, 22.186], [7.056, 3.65, 24.142], [7.059, 8.9, 24.147], [3.561, 1.211, 24.196], [9.333, 2.646, 19.068], [4.534, 2.176, 18.516], [3.552, 11.107, 20.595], [3.56, 5.023, 22.671], [0.06, 10.272, 22.674], [4.65, 3.901, 16.829], [5.391, 10.264, 18.394], [0.06, 3.649, 24.14], [7.059, 1.21, 24.201], [1.81, 3.612, 22.186], [4.377, 6.811, 18.234], [7.495, 3.24, 17.064], [3.56, 6.46, 24.198], [7.18, 5.241, 20.53], [8.809, 8.862, 22.19], [5.312, 0.886, 22.382], [7.706, 3.86, 18.966], [6.989, 2.295, 20.109], [5.308, 6.137, 22.383], [3.509, 5.472, 20.539], [7.059, 10.273, 22.676], [2.333, 9.334, 14.382], [1.811, 7.607, 23.77], [5.427, 1.012, 20.035], [0.03, 5.652, 20.67], [0.47, 8.831, 14.751], [8.809, 0.886, 22.387], [3.53, 7.505, 15.291], [5.31, 2.358, 23.77], [5.533, 4.284, 18.927], [8.809, 2.358, 23.771], [5.309, 7.608, 23.772], [7.058, 6.461, 24.196], [1.737, 3.381, 19.498], [2.712, 7.174, 17.213], [1.517, 7.245, 18.848], [0.06, 1.21, 24.197], [1.811, 2.359, 23.769], [3.953, 1.836, 15.84], [8.623, 10.633, 18.385], [1.697, 5.354, 19.64], [7.058, 5.023, 22.671], [9.046, 5.331, 18.732], [0.061, 5.023, 22.67], [9.088, 8.133, 18.912], [6.83, 8.238, 16.737], [6.736, 7.578, 19.791], [7.264, 9.08, 18.591], [1.812, 6.137, 22.38], [6.98, 4.49, 15.584], [3.556, 8.901, 24.141], [8.809, 3.612, 22.188], [3.742, 10.846, 17.219], [4.419, 9.73, 15.508], [8.944, 10.137, 15.3], [4.839, 3.438, 18.103], [6.491, 9.32, 14.721], [2.275, 4.669, 15.158], [4.563, 3.016, 15.719], [8.743, 4.694, 14.904], [0.33, 3.965, 14.009], [0.555, 9.328, 18.45], [2.016, 0.832, 18.292], [2.726, 8.716, 11.72], [1.894, 5.176, 17.467], [8.696, 1.248, 12.427], [6.67, 6.928, 16.346], [0.598, 2.187, 12.847], [7.188, 5.897, 17.091], [7.06, 10.284, 20.481], [10.247, 10.331, 15.88], [6.195, 6.517, 15.111], [4.13, 5.639, 14.182], [7.928, 10.952, 15.533], [8.888, 9.013, 14.472], [9.737, 5.796, 16.724], [3.419, 8.87, 15.098], [9.408, 1.896, 16.868], [1.603, 4.41, 16.318], [2.584, 9.158, 17.211]]}, "run_times": ["melt and quench of 2 cells with the learned potential PET-MAD, 64 runs (171 atoms): 2,069 to 6,524 s each on 4 vCPUs (AMD EPYC, Intel Xeon).", "r²SCAN relaxation, 128 runs (171 atoms): 123 to 849 s each on 16 vCPUs (AMD EPYC, Intel Xeon).", "HSE06 single point, 4 runs (171 atoms): 473 to 707 s each on 16 vCPUs (AMD EPYC)."]}